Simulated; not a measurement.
{"film": "amorphous In–Ga–Zn oxide (In:Ga:Zn = 2:1:1)", "defect": "one F in place of an O", "series": "F atoms in place of O in amorphous In–Ga–Zn oxide (In:Ga:Zn = 2:1:1), from site to site", "method": "Plane-wave PAW DFT in our DFT code, at the one k-point (¼, ¼, ¼) and at the film's own fixed lattice. r²SCAN found the structures, with the middle of a smooth cutoff at 330 eV in the searches and then at 540 eV. HSE06, DD-PBE0 and HISS are single points at those structures, at 510 eV. DD-PBE0 has 1/ε∞ = 0.267 of exact exchange, by the film's calculated ε∞, and HISS is a double range-separated hybrid. An even number of electrons was relaxed without spin, and then tested for a lower magnetic state in r²SCAN, but not in the hybrids. \"HSE06, relaxed\" is no single point, but has each structure converged again in HSE06. At each charge DFT relaxed starting structures about the site. Where a first round of those gave a form of the wanted sort, with an even number of electrons, a learned potential proposed more. The lowest form of that sort was taken, which needn't be the lowest in the cell. Where hops were searched, it then settled, step by step, into any lower minimum that it reaches with its charge kept, either over less than 0.2 eV or, if that minimum is no hop away, by a way no higher than its lowest hop. The film wasn't annealed about it. At +1 it's the ion F⁻ at the chosen O's site, or within 2.5 Å of it. At −1, r²SCAN searched for a form that traps two further electrons on metals, of which one lies within 4.2 Å of that site or of the ion. Where there is none, or the level (+1/−1) lies over the conduction edge, it's a shallow donor as far as this search shows, and any such trap is at most metastable. Its starts had the ion at or beside its site, so that form and level are for an ion that has had no time to diffuse away. Parting into a neutral vacancy and a distant ion is often lower, and is estimated apart, where both were calculated. That adds the vacancy's formation energy to that of the added ion that is its cell's lowest in r²SCAN, with no interaction or barrier. Charge 0 wasn't searched, since all three traps of one electron that we tested gave it to the band in a larger cell. A formation energy has the Fermi level at the same method's conduction edge, counts F from ½F₂ and O from ½O₂ at rest, and has Kumagai and Oba's correction for a charge's images. A level (q/q′) is the Fermi level at which those charges' lowest forms tie. Unless they say otherwise, levels are counted from the same method's conduction edge in the perfect cell, with its atoms at rest, so a positive one is in the band. The valence edge is that cell's highest filled level, and a level under it means that the holes would rather be in the band. Two charges' forms may lie at different places, and what is calculated from both then includes the energy of that move. The edges are from a 2×2×2 mesh through Γ. Electrons that spread over more than a quarter of the atoms are the band's, and give no value. Atoms' charges and spins, lengths and harmonic wavenumbers are r²SCAN's, the last with all but the defect's own atoms held. A free energy adds the ideal gases, those atoms' modes and an O₂'s spin states, less the chosen O's three modes for each O of the film that those atoms include or replace, and no other change in the film's vibrations or edges. To see whether the glass itself had relaxed, each of r²SCAN's forms was undone and relaxed, which can miss a gain. A form one hop away wasn't, and may include one. It's the end of a hop that was recorded, and others may end lower. In, Ga and Zn count as bonded to O, F or N within 2.65, 2.35 and 2.5 Å, and to Cl within 0.35 more. Two anions are bonded within 2.1 Å, or 2.3 with Cl. A metal's count of O leaves out an added O₂. Its bond to O is broken or made if it passes that length by 0.15 Å on both sides. Coordinates are in Å from the middle of the defect's anions, or from the O that has most of a lone hole, as are a form's distances to the chosen site and to other forms. The film's change leaves out any atom that is added or taken out, with its bonds.", "film's_making": "The film is modelled by 8 cubic, periodic and stoichiometric cells of 171 atoms, with no surface and no hydrogen of their own. A learned potential cooled each from a melt, at 10 K/ps from 1,900 to 700 K, at no pressure. r²SCAN relaxed the cells to zero pressure, though a cube keeps a shear stress of about 1 GPa, and aged them: it put a vacancy (neutral, and +2) or a proton at each O, or a hydride beside each metal atom, relaxed, undid that and relaxed again, and kept any form that was over 0.04 eV lower with no O–O or metal–metal bond. A wider search can still find lower ones. A sputtered or ALD film isn't made so, and its structure may differ.", "known_errors": "At 30 sites of ten such defects in three compositions, r²SCAN's search was repeated with up to twice the starts and other random shakes. Of their 55 forms, 51 kept their energy within 0.05 eV. The other four differed by 0.3 to 0.5 eV (20 to 35% of r²SCAN's mean gap), two each way, so a search can miss a lower form. The two that fell were among the five traps beside F or Cl, so the level (+1/−1) may well be too high, there by 0.15 eV. In cells four times as large, relaxed again in r²SCAN at the lower cutoff and with no new search, 55 formation energies moved by 0.13 eV, and 39 levels by 0.12 (root mean squares; both about 9% of that gap). Those of charged added O, of two holes and of two trapped electrons moved by up to 0.5. At the same structures, 16 r²SCAN levels differed in VASP by 0.04 eV, and 47 formation energies by 0.08 (root mean squares; 3 and 6% of that gap). From each method's conduction edge, 27 two-electron levels of added O, and of N, F or Cl in an O's place, lay on average 0.60 eV higher in r²SCAN than in the RPA with G₀W₀'s edge, and 0.42 higher in HSE06 (20 and 14% of G₀W₀'s gap). DD-PBE0's and HISS's differed from the RPA's by 2 and 4% of it (root mean squares).", "lab_check": "No energy or level of this defect in an amorphous film was compared with a measurement, so those and their trends with composition are unchecked. In crystals, the enthalpies of making ZnF₂ and GaF₃ from their metals' oxides and F₂, with O₂ given off, were compared with measured ones, at 298 K and with r²SCAN's harmonic modes. HSE06's were 2.5% off (0.05 eV for each F; a root mean square), within our bar of 0.2 eV, r²SCAN's and DD-PBE0's 3%, and HISS's 6%. In crystalline In₂O₃ and ZnO, r²SCAN's search found no form that traps further electrons. That agrees with measured films of In₂O₃ and (Mg,Zn)O, in which F is a shallow donor, though most of their F gives no carrier. HSE06's gap of amorphous InGaZnO₄ is 21% under measured ones, and DD-PBE0's and HISS's are 8 to 9% over.", "cell": {"atoms": "In36 Ga18 Zn18 O99", "side_Å": 13.0, "film's_density_g/cm³": 6.1}, "site": "cell 3, site 146 (InGaZn), an O that was chosen at random, apart from its cell's others", "that_O_in_the_perfect_film": {"its_metals_(and_how_many_O_each_has)": "Ga at 1.84 Å (5 O), Zn at 1.86 Å (4 O), In at 2.14 Å (6 O)", "Bader_charge_e": -1.29, "electron's_potential_energy_over_the_mean_at_O_eV": -0.17, "atoms_within_3.5_Å_of_it_xyz": "O 0.00 0.00 0.00; Ga -0.47 -0.90 1.54; Zn 1.82 0.15 -0.34; In -0.54 2.04 -0.35; O -1.26 -2.37 0.08; Ga -0.84 -1.99 -1.70; O -2.48 1.52 -0.01; O 0.01 2.55 1.69; O 0.89 -2.21 1.93; O -0.51 1.70 -2.51; O 0.15 0.09 3.15; O 2.80 -1.51 -0.81; O 0.45 -1.45 -2.97; O 1.44 2.94 -0.73; O -2.14 -1.21 2.31; O 2.45 0.91 -2.20; O 3.29 0.97 0.58; O -2.33 -1.06 -2.37"}, "cell's_gap_eV": {"r²SCAN": 1.32, "HSE06": 2.39, "DD-PBE0": 3.25, "HISS": 3.36, "HSE06, relaxed": 2.46}, "calculated_static_permittivity_in_the_correction": 13.8, "charges": [{"charge": "+1", "starting_structures": "35", "it_is": "a fluoride ion", "its_anions": [{"atom": "F", "its_metals_(and_how_many_O_each_has)": "Zn at 1.98 Å (4 O), In at 2.18 Å (5 O)", "Bader_charge_e": -0.8}], "from_the_chosen_site_Å": 0.16, "film's_change": {"furthest_move": "Ga by 1.74 Å", "move_over_0.5_Å": "1 Ga, 1 Zn, 6 O and 3 In", "bonds_broken": "9 In–O, 1 Ga–O and 1 Zn–O", "bonds_made": "4 In–O, 4 Ga–O and 3 Zn–O"}, "atoms_within_3.5_Å_xyz": "F 0.00 0.00 0.00; Zn 1.63 -0.50 1.01; In -0.66 1.99 -0.59; Ga -1.18 0.55 1.98; O -2.36 1.02 0.35; O 0.51 0.10 2.76; O -0.38 2.33 1.57; O -1.37 -2.60 0.01; O 2.54 -1.49 -0.62; Ga -1.02 -2.29 -1.74; O -0.57 1.57 -2.64; O 1.26 -2.36 1.86; O 3.07 0.78 0.77; O 1.25 2.91 -0.78; O -2.19 -1.08 2.35; O 0.26 -1.66 -2.96", "its_own_atoms'_wavenumbers_cm⁻¹": [416, 256, 160], "formation_energy_eV": {"r²SCAN": -1.53, "HSE06": -1.37, "DD-PBE0": -1.0, "HISS": -0.95, "HSE06, relaxed": -1.28}, "of_which_the_images'_correction_in_r²SCAN_eV": 0.05, "to_add_for_a_free_energy_eV": {"against": "1 bar of F₂ and 0.2 bar of O₂"}}, {"charge": "−1", "starting_structures": "47, of which 36 shared their charge with a band, or had no bond to hold it", "it_is": "a fluoride ion, with two electrons trapped near it", "its_anions": [{"atom": "F", "its_metals_(and_how_many_O_each_has)": "Zn at 2.03 Å (4 O), In at 2.17 Å (5 O), Ga at 2.19 Å (4 O)", "Bader_charge_e": -0.8}], "trapped_electrons": {"of_the_highest_filled_level": "In with 4 O has 20% (and gains 0.60 e), Zn with 4 O has 7% (and gains 0.15 e)", "closest_of_those_metals": "In–Zn at 2.89 Å, against 3.19 in the perfect film"}, "from_the_chosen_site_Å": 0.33, "film's_change": {"furthest_move": "O by 1.87 Å", "move_over_0.5_Å": "6 O, 1 Ga, 1 Zn and 3 In", "bonds_broken": "7 In–O, 1 Ga–O and 2 Zn–O", "bonds_made": "6 In–O, 2 Ga–O and 3 Zn–O"}, "atoms_within_3.5_Å_xyz": "F 0.00 0.00 0.00; Zn 1.79 -0.50 0.82; In -0.58 1.91 -0.85; Ga -0.86 0.59 1.93; O 0.82 0.11 2.58; O -0.40 2.33 1.34; O -2.46 1.24 -0.28; O -1.10 -2.66 -0.34; O -1.91 -0.91 2.06; O 2.61 -1.45 -0.81; O 1.39 2.73 -0.87; Ga -0.82 -2.25 -2.10; O 1.42 -2.37 1.66; O -0.36 1.44 -2.88; O 3.24 0.79 0.54", "its_own_atoms'_wavenumbers_cm⁻¹": [394, 271, 206], "trapped_electrons'_Kohn–Sham_level_from_the_conduction_edge_eV": {"r²SCAN": 0.44, "HSE06": 0.2, "DD-PBE0": -0.44, "HISS": 0.05, "HSE06, relaxed": -0.45}, "formation_energy_eV": {"r²SCAN": 0.64, "HSE06": 0.66, "DD-PBE0": 0.38, "HISS": 0.59, "HSE06, relaxed": 0.48}, "of_which_the_images'_correction_in_r²SCAN_eV": 0.08, "to_add_for_a_free_energy_eV": {"against": "1 bar of F₂ and 0.2 bar of O₂"}}], "between_the_charges'_forms_in_r²SCAN_Å": {"+1 and −1": 0.4}, "levels_from_the_conduction_edge_eV": {"(+1/−1)": {"r²SCAN": 1.09, "HSE06": 1.02, "DD-PBE0": 0.69, "HISS": 0.77, "HSE06, relaxed": 0.88}}, "stablest_of_these_charges_at_the_conduction_edge,_before_any_hop": {"r²SCAN": "+1", "HSE06": "+1", "DD-PBE0": "+1", "HISS": "+1", "HSE06, relaxed": "+1"}, "those_methods_agree_on_it": true, "formation_energy_of_this_site's_bare_vacancy,_before_any_settling_elsewhere,_by_charge_eV": {"+2": {"r²SCAN": 2.66, "HSE06": 2.87, "DD-PBE0": 3.65, "HISS": 4.09, "HSE06, relaxed": 3.02}, "0": {"r²SCAN": 3.57, "HSE06": 3.37, "DD-PBE0": 3.41, "HISS": 3.68, "HSE06, relaxed": 3.4}}, "energy_of_filling_it_from_½F₂,_with_electrons_at_the_conduction_edge_eV": {"from charge 0 to +1": {"r²SCAN": -5.1, "HSE06": -4.75, "DD-PBE0": -4.41, "HISS": -4.63, "HSE06, relaxed": -4.68}, "from charge +2 to +1": {"r²SCAN": -4.2, "HSE06": -4.24, "DD-PBE0": -4.66, "HISS": -5.03, "HSE06, relaxed": -4.3}}, "if_it_parts_into_that_vacancy_and_a_distant_ion": {"added_ions_compared_in_this_cell": 2, "formation_energy_of_the_lowest_at_−1_eV": {"r²SCAN": -3.24, "HSE06": -3.19, "DD-PBE0": -3.6, "HISS": -3.9, "HSE06, relaxed": -3.21}, "its_sum_with_the_neutral_vacancy's_eV": {"r²SCAN": 0.33, "HSE06": 0.18, "DD-PBE0": -0.19, "HISS": -0.21, "HSE06, relaxed": 0.19}, "that_sum_over_the_searched_form_at_−1_eV": {"r²SCAN": -0.31, "HSE06": -0.48, "DD-PBE0": -0.57, "HISS": -0.81, "HSE06, relaxed": -0.29}, "level_(+1/−1)_with_that_sum,_from_the_conduction_edge_eV": {"r²SCAN": 0.93, "HSE06": 0.78, "DD-PBE0": 0.41, "HISS": 0.37, "HSE06, relaxed": 0.73}}, "notes": ["At charge +1, this is the form into which it settled while its hops were searched, 0.05 eV under the first search's lowest in r²SCAN. ", "At charge +1, the film doesn't go back once the defect is undone, but in r²SCAN stays 0.37 eV over where it began.", "At charge −1, in r²SCAN, HSE06 and HISS, the highest filled level lies over the conduction edge or within 0.3 eV of it, so in a larger cell the band may take its electrons.", "At charge −1, the film doesn't go back once the defect is undone, but in r²SCAN stays 0.23 eV over where it began.", "In r²SCAN, HSE06, DD-PBE0, HISS and relaxed HSE06 it's a shallow donor here, unless the ion can leave its site behind, and this form at −1 is at most metastable."], "note_on_the_runs": "A run of rough relaxations has up to four, with the time of all and the steps of the longest.", "run_times": ["rough r²SCAN relaxations of a search, in our DFT code, 46 runs (171 atoms): 134 to 3,270 s each on 4 vCPUs (AMD EPYC, AMD EPYC 9755, Intel Xeon).", "relaxations with a learned potential, and not DFT (171 atoms): 8 s on one shared H100.", "r²SCAN relaxation and single point, in our DFT code, 7 runs (171 atoms): 172 to 1,119 s each on 8 vCPUs (AMD EPYC, AMD EPYC 9755, Intel Xeon).", "single points in HSE06, DD-PBE0, HISS, with the search for lower states, in our DFT code, 3 runs (171 atoms): 41 to 51 s each on one H100.", "HSE06 relaxation and single point, in our DFT code, 3 runs (171 atoms): 25 to 28 s each on one H100.", "r²SCAN force constants by finite differences, in our DFT code, 4 runs (171 atoms): 229 to 561 s each on 8 vCPUs (AMD EPYC, AMD EPYC 9755, Intel Xeon).", "the molecule F₂ in each method, with its modes, in our DFT code (2 atoms): 270 s on 8 vCPUs (AMD EPYC).", "the molecule O₂ in each method, in our DFT code (2 atoms): 291 s on 8 vCPUs (AMD EPYC).", "rough r²SCAN relaxations of a search, in our DFT code (171 atoms): 52 s on 8 vCPUs (AMD EPYC).", "single points in HSE06, DD-PBE0, HISS, with the search for lower states, in our DFT code (171 atoms): 40 s on one H200.", "HSE06 relaxation and single point, in our DFT code (171 atoms): 24 s on one H200.", "single points in r²SCAN, HSE06, DD-PBE0, HISS, with the search for lower states, in our DFT code (171 atoms): 134 s on one H200.", "single points in HSE06, with the search for lower states, in our DFT code (171 atoms): 36 s on one H200."]}